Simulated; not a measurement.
{"formula": "PbCuF4", "space_group": "I4/mcm", "property": "electric field gradients and quadrupole couplings", "method": {"name": "r²SCAN+U (U = 3 eV on Cu)", "program": "dft", "known_error": "In our tests on 74 crystals, none a known magnet or with a U, 83 quadrupole couplings lay typically 10% from the measured ones, but small ones can be far off, and in four salts with nearly degenerate d orbitals Fe's Mössbauer splittings were mostly 1.6 to 3 times too large."}, "notes": ["The gradients are for atoms at rest. Vzz is the tensor's principal value of largest size. A coupling is the size of eQVzz/h, for the isotope's tabulated quadrupole moment Q (Stone, IAEA, INDC(NDS)-0833, 2021).", "Spin–orbit coupling is left out, which can move the gradients at and beside Pb. In our tests it moved some heavy elements' by next to nothing, and Bi's in Bi₂Se₃ by over half.", "We haven't compared a gradient at Pb with measurement, so the known error doesn't cover it.", "The gradients are those of the magnetic state, whose order, uneven filling of the orbitals or slight distortion can give a site a gradient or an asymmetry that the structure's symmetry forbids. Where it makes a site's atoms differ, the largest is given. An NQR line leaves out the hyperfine field of that order, which would split it.", "The remaining notes are on the crystal's structure and ground state.", "In our tests on five chlorides and bromides, the gap in r²SCAN with a U was up to 1.5 eV too narrow. We have tested no fluoride, whose gap may be several eV too narrow.", "r²SCAN+U can choose the wrong magnetic order, or give one to a crystal that really has none.", "Where Cu is beyond divalent, the gap and the moments can be false: r²SCAN with a U gave both to LaCuO₃, whose films are paramagnetic metals (Wang et al., arXiv:2504.07369, 2025)."], "caution": "The crystal's structure or ground state is in some doubt; see the notes after the results.", "values": {"sites": {"Pb": {"Vzz_1e21_V_per_m2": 4.3, "asymmetry": 0.0}, "Cu": {"Vzz_1e21_V_per_m2": -14.9, "asymmetry": 0.05, "Vzz_axis": "at right angles to c", "isotope": "63Cu", "quadrupole_coupling_size_MHz": 79.4, "highest_NQR_line_MHz": 39.7}, "F": {"Vzz_1e21_V_per_m2": 8.33, "asymmetry": 0.58}}}, "structure": {"cell": {"a": 5.71, "c": 10.816}, "sites": [["Pb", "4a", 0, 0, 0.25], ["Cu", "4d", 0, 0.5, 0], ["F", "16l", 0.1692, 0.6692, 0.1215]], "relaxed_in": "r²SCAN+U (U = 3 eV on Cu)", "starting_structure": "a calculated one, made by putting other elements into a structure from the Materials Project or the Crystallography Open Database and relaxing it with the learned potential PET-OMat"}, "ground_state": {"method": "r²SCAN+U", "program": "dft", "energy_above_hull_meV_per_atom": 7, "magnetic_order": "antiferromagnetic"}, "notes_on_the_results": {"notes": ["Among the atoms of Cu, Vzz lies along 2 different directions.", "By Löwdin's projections, Cu's d orbitals hold 9.17 electrons, and dxy + dx²−y² − (dxz + dyz)/2 − dz² is −0.74, with z along the axis of Vzz. These counts move charge from anions to cations, so they compare only between sites with like neighbours, and to about 0.03 electron. A positive imbalance makes Vzz more positive, but uneven p orbitals, which aren't counted, often outweigh it.", "The remaining notes are on the crystal's structure and ground state.", "Learned potentials relaxed some other structures of this formula and put them higher, and DFT didn't calculate them, so one may still be lower.", "The electrons with a U may settle in several states, and this is the lowest that a search found in this cell."]}, "run_times": {"this_property": ["r²SCAN+U single point with electric field gradients (24 atoms, 128 k-points, spin-polarised): 41 s on 16 vCPUs (Intel Xeon).", "r²SCAN+U single point (24 atoms, 128 k-points, spin-polarised): 36 s on 16 vCPUs (Intel Xeon).", "Together these used 21 vCPU-minutes."]}}